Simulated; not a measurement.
{"formula": "Nb3V2W4", "space_group": "P-3m1", "property": "plasma frequency and Fermi velocity", "method": {"name": "r²SCAN", "program": "The DFT code and BoltzTraP2 26.3.1", "known_error": "In our tests on 28 metals, its plasma frequencies missed the measured ones by 13% in the median and were mostly too high, most of all in the magnets Fe and FeSn, at 1.7 and 2.6 times the measured."}, "notes": ["BoltzTraP2 interpolated the bands from 3480 irreducible k-points. The sums over the Fermi surface are at 300 K, without spin–orbit coupling. The plasma frequency is Drude's, unscreened. All electrons are taken to have one mean free path λ, which isn't calculated. Correlations that make electrons heavier are left out."], "values": {"plasma_frequency_eV": 6.1, "rms_fermi_velocity_1e5_m_per_s": 5.11, "resistivity_times_mean_free_path_1e-16_ohm_m2": 7.64, "lowest_plasma_frequency_eV": 5.69, "highest_plasma_frequency_eV": 6.3, "resistivity_times_mean_free_path_along_best_axis_1e-16_ohm_m2": 7.23, "resistivity_times_mean_free_path_along_worst_axis_1e-16_ohm_m2": 8.61}, "structure": {"cell": {"a": 4.475, "c": 8.246}, "sites": [["Nb", "1a", 0, 0, 0], ["Nb", "2d", "1/3", "2/3", 0.4403], ["V", "2d", "1/3", "2/3", 0.7832], ["W", "2c", 0, 0, 0.3308], ["W", "2d", "1/3", "2/3", 0.1107]], "relaxed_in": "r²SCAN", "starting_structure": "a calculated one from the Alexandria database"}, "ground_state": {"method": "r²SCAN", "program": "dft", "energy_above_hull_meV_per_atom": 65, "magnetic_order": "none"}, "notes_on_the_results": {"notes": ["The plasma frequency is 6.30 eV in the ab plane and 5.69 along c, with a root mean square of 6.10. On their own k-mesh, these sums have 0.87 states per eV and atom at the Fermi level.", "The resistivity times λ is 7.23 × 10⁻¹⁶ Ω m² in the ab plane and 8.61 along c, with a harmonic mean of 7.64."]}, "run_times": {"this_property": ["r²SCAN single point with band energies (9 atoms, 375 k-points, bands at 69 k-points): 17 s on 4 vCPUs (AMD EPYC).", "r²SCAN single point with band energies, 10 runs (9 atoms, 375 k-points): from 10 s (bands at 192 k-points) to 29 s (bands at 1,255 k-points) on 16 vCPUs (AMD EPYC), summing to 2.9 min.", "BoltzTraP2, band interpolation and Boltzmann transport, 4 runs (9 atoms, 7 bands): from 7 s (69 irreducible k-points) to 19 s (1,255 irreducible k-points) on 4 vCPUs (AMD EPYC), summing to 45 s.", "BoltzTraP2, band interpolation and Boltzmann transport (9 atoms, 7 bands, 3,480 irreducible k-points): 54 s on 32 vCPUs (AMD EPYC).", "Together these used 80 vCPU-minutes."]}}